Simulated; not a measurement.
{"formula": "Na2HfSi2O7", "space_group": "P-1", "property": "point defect", "of": {"defect": "Hf vacancy"}, "method": {"name": "r²SCAN supercell at one k-point, searched from several starting structures in PBEsol, corrected for its size, and set against HSE06's band edges", "program": "VASP 6.6.1, with our DFT code for the band edges and the permittivity, our DFT code for the search for higher spins, and pydefect 0.10.1 for the correction", "known_error": "This sort of defect wasn't checked systematically, but donors' levels deeper than 0.1 eV were 0.4 eV from measured ones on average, and anion vacancies' 0.6 eV, and localised holes were up to 0.8 eV too deep; formation energies were 0.5 eV off for Schottky and Frenkel pairs, nearly all in halides, and a like calculation of neutral oxygen vacancies was 0.8 eV off."}, "notes": ["Charges from +4 to −4 were calculated, in a supercell of 96 atoms whose images lie 10.6 Å apart. There, at one mean-value k-point, away from Γ, VASP relaxed 86 defect structures with PBEsol, and then, with r²SCAN, the best at each charge that the defect held. A relaxation stops, often at its first step in the second functional, once it is predicted to gain under 4 meV more in the first or 8 meV in the second, and that gain is counted. One that runs out of steps may have up to 50 meV left. The size correction (after Kumagai and Oba) uses a static permittivity of 8.0 to 12.0 by axis.", "The remaining notes are on the crystal's structure and ground state.", "The gap in r²SCAN is typically 20 to 30% too narrow, by our tests."], "caution": "Some of these results are doubtful; see the notes after them.", "structure": {"cell": {"a": 5.43, "b": 6.558, "c": 8.839, "alpha": 70.98, "beta": 87.72, "gamma": 86.04}, "sites": [["Na", "2i", 0.2399, 0.3875, 0.1057], ["Na", "2i", 0.2604, 0.1539, 0.5072], ["Hf", "2i", 0.2783, 0.7925, 0.2725], ["Si", "2i", 0.1867, 0.5606, 0.6643], ["Si", "2i", 0.2737, 0.8516, 0.8549], ["O", "2i", 0.0363, 0.0092, 0.7863], ["O", "2i", 0.0978, 0.5062, 0.326], ["O", "2i", 0.2196, 0.6139, 0.8348], ["O", "2i", 0.2167, 0.7804, 0.5138], ["O", "2i", 0.3218, 0.7849, 0.0438], ["O", "2i", 0.3879, 0.3713, 0.6627], ["O", "2i", 0.4738, 0.0701, 0.2463]], "relaxed_in": "r²SCAN", "starting_structure": "a calculated one from the Materials Cloud three-dimensional crystals database, as copied in the data set Massive Atomic Diversity"}, "values": {"host_band_gap_eV": 6.48, "stable_charges": null, "transition_levels": [{"charges": "+2/+1", "above_valence_band_eV": null, "below_conduction_band_eV": null}, {"charges": "+1/0", "above_valence_band_eV": null, "below_conduction_band_eV": null}, {"charges": "0/-1", "above_valence_band_eV": null, "below_conduction_band_eV": null}, {"charges": "-1/-3", "above_valence_band_eV": null, "below_conduction_band_eV": null}, {"charges": "-3/-4", "above_valence_band_eV": 3.83, "below_conduction_band_eV": 2.64, "kind": "hole localised at the defect"}], "formation_energy_with_fermi_level_at_valence_band_top_eV": {"+2": 7.14, "+1": null, "0": 8.24, "-1": 9.86, "-3": 13.19, "-4": 17.02}, "formation_energy_with_fermi_level_in_mid_gap_eV": 3.47, "growth_for_these_energies": {"favours_the_defect": "most", "chemical_potentials_from_elements_at_0_K_eV": {"Hf": -9.59}, "in_equilibrium_with": ["O₂ gas at 1000 K and 1 bar", "solid Na₂Si₂O₅ from the Materials Project"]}, "opposite_growth": {"chemical_potentials_from_elements_at_0_K_eV": {"Hf": -1.98}, "in_equilibrium_with": ["elemental Si", "solid Na₄Hf₂Si₃O₁₂ from the Materials Project", "solid HfO₂ from the Materials Project"], "adds_to_formation_energy_eV": 7.61}, "unpaired_electrons": {"+2": 2, "0": 2, "-1": 1, "-3": 1, "-4": 0}, "capture_of_a_carrier": {"charge_before": -3, "captures": "electron", "zero_phonon_line_eV": 2.64, "relaxation_energy_eV": 1.35, "mean_phonon_energy_meV": 85, "huang_rhys_factor": null, "classical_barrier_to_nonradiative_capture_eV": 0.31, "emission_peak_if_radiative_eV": 1.29, "emission_width_at_300_K_eV": 0.83}}, "ground_state": {"method": "r²SCAN", "program": "our DFT code", "energy_above_hull_meV_per_atom": 0, "magnetic_order": "none"}, "notes_on_the_results": {"notes": ["Aligned by the mean electrostatic potential, HSE06's valence-band top lies 0.79 eV below r²SCAN's, and its conduction-band bottom 0.27 eV above r²SCAN's, whose gap is 5.41 eV with the supercell's settings. These values leave out spin–orbit coupling, which hardly changes the ground state's gap. Unless it is said below, a deep level stays put while those edges move, so its depth changes by that edge's shift.", "The level (+1/0) isn't given: a further electron may well be held like the one before it, but this method can't show how deeply. Whatever that state's energy, the charges +2 and 0 cross 0.55 eV above the valence-band top and 5.93 eV below the conduction-band bottom. The charge of 0 may not be stable at all, since the state at a charge of +1 may lie lower. The level (−1/−3) isn't settled, since if the localised hole comes out too deep, it comes out too near the valence band. The crossing (−1/−4) doesn't depend on that, and lies 2.39 eV above the valence-band top. At the level (−3/−4) the hole is localised on a single O (one with 2 Na and 1 Si neighbours). Its energy is taken from the orbital that it empties, in the distorted cell with that orbital filled, since r²SCAN would spread it out, and moves with the valence-band top from r²SCAN to HSE06.", "At a charge of −4, one Na atom nearby moves 3.3 Å, into the empty site, and then has 6 O at 2.17 to 2.41 Å, while one other Na atom moves 1.9 Å. At a charge of −1, with one unpaired electron and 66% of the atoms' spin on two O, one Na atom nearby moves 3.5 Å, into the empty site, and then has 6 O at 2.16 to 2.42 Å, and two O have formed a bond of 1.51 Å. At a charge of 0, with two unpaired electrons and 70% of the atoms' spin on two O, one Na atom nearby moves 3.6 Å, into the empty site, and then has 6 O at 2.19 to 2.42 Å, and two O have formed a bond of 1.50 Å. At a charge of +2, with two unpaired electrons and 77% of the atoms' spin on three O, one O atom nearby moves 2.2 Å, and then has 1 O at 1.48 Å and 1 Si at 1.70 Å, while one other O atom moves 1.7 Å, and 4 atoms have between them formed 2 O–O bonds of 1.34 to 1.48 Å. At a charge of −3 the defect has the localised hole. 84% of its orbital is on one O, with 7% on another O nearby. The first O's bond to Si, of 1.55 Å, lengthens by 0.09 Å, and its 2 bonds to Na, of 2.19 Å, lengthen by 0.11 Å. Farther out, four O at 2.68 to 4.97 Å move most, by 0.22 to 0.29 Å.", "Where a closed shell's last filled and first empty orbitals lay close in energy and were at least partly localised, our DFT code relaxed it in r²SCAN both without spin and as a triplet. For the charge of +4, where they lay 0.15 eV apart, the triplet was then relaxed in VASP too, and there it lies 0.52 eV lower than the closed shell, and so takes its place. For the charge of +2, where they lay 0.35 eV apart, the triplet was then relaxed in VASP too, and there it lies 0.43 eV lower than the closed shell, and so takes its place. No state with opposed spins and no net moment was sought.", "At a charge of −3 the defect can capture an electron from the conduction-band bottom, which frees 2.64 eV. The atoms then move, by 4.6 amu^½ Å in mass-weighted distance, and give 1.35 eV to phonons, so the emission peaks at 1.29 eV. Of that relaxation, 0.37 eV is the correction for the cell's size, mostly for the ions' polarisation beyond it. The motion and its forces are only those within the cell. By the forces that set off that motion, the phonons' mean energy is 85 meV, and so the Huang–Rhys factor is 16. That makes the band 0.80 eV wide at half its height in the cold, and 0.83 eV at 300 K. The two states' parabolas cross 0.31 eV up, which is the classical barrier to capture without light. Any error in HSE06's gap passes into these energies. Stiff modes rule the phonons' mean energy, and far softer ones the atoms' motion, so that Huang–Rhys factor can't be trusted. The electron is taken from its band's edge, though by this method it first traps itself in this crystal, by perhaps 0.18 eV, which would lower the zero-phonon line by as much. In our tests in GaN, this method's emission peaks were 0.15 to 0.9 eV too low.", "At a charge of +2, 0 and −2 at least one starting structure didn't settle, or rearranged the whole cell, and is left out. At a charge of −2 or above, the vacancy's holes can bond the anions around it in many ways. So further starting structures brought those anions together, or moved one towards the empty site. The most promising new structures, if any, were also relaxed in r²SCAN, and count where it finds them clearly lower. A still lower one isn't ruled out.", "This method gives each carrier all of its band edge's move from r²SCAN to HSE06, or none of it, though a carrier may really take a part. Carriers that several atoms near the defect share are given none, which may leave the calculated state too low at a charge of +2, 0, −1 and −2. So the energy at a charge of −2 turns on that, and isn't settled. That leaves the list of stable charges and the levels (0/−1) and (−1/−3) unsettled.", "These further numbers aren't settled. States at a charge of +3 and +1 aren't counted, since this method can't put a further, loosely held hole on the same footing as the trapped first one. If they are counted, then by r²SCAN's own states, at +4, +3, +2, +1, 0, −1, −2, −3 and −4, without the trapped one, (+3/+2) lies 0.30 eV above the valence-band top, (+2/+1) lies 0.34 eV above the valence-band top and (+1/0) lies 0.76 eV above the valence-band top.", "There is only a bound on the energy at a charge of +1, so the levels on either side aren't settled. By this method a hole also traps itself in the perfect crystal, by 1.02 eV, so no more than the rest of its depth binds it to the defect.", "These numbers aren't settled, and are only for information. The charges that came out stable are +2, 0, −1, −3 and −4. With the Fermi level at the valence-band top, the formation energy came out at 13.37 eV or less at a charge of +1 and 11.82 eV at −2. A bound isn't a run's energy, but that of the next charge with a weakly bound carrier added. Counted from the valence-band top, the runs put the level (+2/0) at 0.55 eV, the level (0/−1) at 1.62 eV and the level (−1/−3) at 1.67 eV.", "O₂ is taken as no richer than at 1000 K and 1 bar, and all else is at 0 K. With the Fermi level less than 2.22 eV below the conduction-band bottom its energy is below zero, so it would form until it had pushed the Fermi level back.", "The size correction reaches 3.7 eV, so the energy at a charge of −4 is less sure. Each charge's spin was chosen at a k-point that splits degenerate levels, and in PBEsol unless another came close there or a triplet was run as above, so a higher one may be the true one. At a charge of −4, −1 and 0 it has in effect become Na on Hf's site beside a vacancy of Na. No barrier to that change was calculated, so a plain vacancy may persist, with other levels. Only the nearest neighbours are listed, so longer bonds may be left out. HSE06 often makes so wide a gap too narrow, by a few tenths of an eV or, in the widest, by over 2 eV, so levels may lie further from one edge or both than is given, and one just inside the true gap may be missed. The edges' error also passes into the formation energies of charged states, and of those with a shallow or localised carrier.", "At one or more charges, the potentials at the distant atoms, on which the correction for the supercell's size is aligned, disagree among themselves. So that correction is unusually uncertain there, and the values that it's likeliest to spoil aren't given."]}, "run_times": {"this_property": ["Our DFT code, r²SCAN single point (24 atoms, 45 k-points): 7 s on 16 vCPUs (AMD EPYC).", "Our DFT code, HSE06 single point (24 atoms, 18 k-points): 53 s on 16 vCPUs (AMD EPYC).", "Our DFT code, r²SCAN single point with band energies (24 atoms, 72 k-points, bands at 4 k-points): 9 s on 16 vCPUs (AMD EPYC).", "Our DFT code, r²SCAN DFPT Γ-point phonons, permittivity and Born charges with their ground state (24 atoms, 45 k-points, further k-points of its own for the field's response): 70 s on 16 vCPUs (AMD EPYC).", "pydefect, finite-size charge corrections, 88 runs: 1 to 5 s each on 4 vCPUs, summing to 3.6 min.", "Our DFT code, r²SCAN relaxation of a supercell's atoms, to compare its spins, 4 runs (95 atoms, 1 k-point): from 3.1 min (5 steps) to 28 min (spin-polarised, 10 steps) on 4 vCPUs (Intel Xeon), summing to 55 min.", "Its runs, timed or not, include those on the perfect crystal, and any on an element, but not those behind its hull of competing phases."]}}